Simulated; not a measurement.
{"formula": "Sr2PdZn3", "space_group": "Pmm2", "property": "orbital make-up of the electronic states", "method": {"name": "r²SCAN, with Löwdin's projections of the states", "program": "our DFT code", "known_error": "In our tests on 61 crystals, our DFT code and VASP agreed within 0.05 eV on a centre and 1 point on a share nine times in ten, but another choice of orbitals often changes a share by 10 to 60% of itself, and typically moves a centre by 0.1 eV, or by 0.3 for an early metal's d and 0.7 for a metal's p."}, "notes": ["Our DFT code projects the states on free atoms' orbitals, made orthogonal by Löwdin's method, and our own script averages over energy, so counts and shares are approximate.", "A shell's centre is the mean energy of the middle 80% of its filled states, over all its element's atoms, and its marks are the means around their 10% and 90% points. Its count includes its share of the bonds, so a formally empty shell has one too.", "In our tests against measurement (in arXiv:1505.05245 and arXiv:2007.11150), r²SCAN put the d states of Zn and Cd 1.6 to 3.2 eV too high.", "Energies are from the Fermi level, and states are counted down to −12 eV, or −17 for Zn 3d. A shell may have gaps between its marks, so its centre is a mean and needn't be a level. Weight in a distant band can pull a mark far out, and the centre too.", "Densities of states are of both spins, and are converged to about 5%, except beside narrow peaks and in dips. Those at the Fermi level are averaged over about 0.1 eV, so beside a steep edge they take in its tail.", "The empty d shell of Sr is projected on for the shares, and not for the counts.", "The d shell of Sr is wide enough to take in part of the neighbours' states, so its weight at the Fermi level can be too high."], "caution": "Some of these results are doubtful; see the notes after them.", "structure": {"cell": {"a": 4.371, "b": 4.418, "c": 7.654}, "sites": [["Sr", "1a", 0, 0, 0], ["Sr", "1b", 0, 0.5, 0.4797], ["Pd", "1c", 0.5, 0, 0.3213], ["Zn", "1c", 0.5, 0, 0.6533], ["Zn", "1d", 0.5, 0.5, 0.1565], ["Zn", "1d", 0.5, 0.5, 0.8206]], "relaxed_in": "r²SCAN", "starting_structure": "a calculated one from the Alexandria database"}, "values": {"filled_shells": {"Pd 4d": {"electrons_per_atom": 9.7, "centre_eV": -2.91, "lower_mark_eV": -3.7, "upper_mark_eV": -2.3}, "Zn 3d": {"electrons_per_atom": 10.0, "centre_eV": -7.45, "lower_mark_eV": -7.8, "upper_mark_eV": -7.1}}, "states_at_the_fermi_level_per_eV_per_atom": 0.56, "mean_states_per_eV_per_atom_in_ranges_from_the_fermi_level": {"−1.5 to 0 eV": 0.39, "−0.3 to 0 eV": 0.49, "0 to 0.3 eV": 0.64, "0 to 1.5 eV": 0.64}, "shares_at_the_fermi_level_percent": {"Sr 4d": 42, "Pd 4d": 4, "Zn 3d": 1, "the rest": 54}, "states_at_the_fermi_level_per_eV_per_atom_of_its_element": {"Sr 4d": 0.7, "Pd 4d": 0.13, "Zn 3d": 0.006}}, "ground_state": {"method": "r²SCAN", "program": "our DFT code", "energy_above_hull_meV_per_atom": 10, "magnetic_order": "none"}, "notes_on_the_results": {"notes": ["Within 1.5 eV of the Fermi level the density of states, per eV and atom and averaged over about 0.1 eV, is highest (0.69) at +0.85 eV. Within 1.5 eV of the Fermi level it is lowest (0.28) at −1.00 eV.", "The rest of the states lies in shells that aren't named, such as most elements' outer s, or in no orbital, as between the atoms. At the Fermi level it is so large that the named shells are a poor description. Most metals' empty p shells aren't projected on, so their neighbours' counts and shares take in part of that weight."]}, "run_times": {"this_property": ["Our DFT code, r²SCAN single point with density of states, 2 runs (6 atoms, 320 k-points, 2,025-point k-mesh for the density of states): 26 to 28 s each on 16 vCPUs (AMD EPYC).", "Of these, the runs added for the analysis of the shells (methods run: r²SCAN) used 7.5 vCPU-minutes.", "Of these, the runs added for the analysis of the Fermi level (methods run: r²SCAN) used 6.9 vCPU-minutes.", "A calculation may also rest on runs that weren't added for it."]}}